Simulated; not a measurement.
{"series": "The ions of TiCp(OMe)ₙ, in the gas", "what_changes": "the number of OMe ligands, n", "about": "These values are gathered from the members' own records, and the series may have further members that aren't given here. A pair of members is compared in the methods that have both. The methods disagree on it if two put it in opposite orders, each by more than any stated margin, and it's otherwise too close to tell if one is within that margin. Signs are counted likewise. A percentage is null where the mean size is within the margin. Agreement between methods doesn't show that they're right.", "quantities": [{"quantity": "the vertical ionisation energy, in eV", "methods_and_checks": ["Single points in PySCF, in a triple-zeta basis with diffuse functions (quadruple zeta for CCSD(T)), on ωB97X-D3(BJ) structures, with a shared spin–orbit shift and, unless the value is vertical, zero-point energy. A member may never have been made. The check that follows covers only the members that are marked as within it. On 24 measured vertical ionisation energies of transition metals' compounds (d⁰ and d¹⁰ halides and oxides, metallocenes and two carbonyls), ωB97M-V is off by a mean of 0.22 eV (2.3%), which passes the limit of 5% that was set beforehand, as do its trends."], "members": [{"member": "TiCp", "note": "The doublet of TiCp lies too close to its quartet to be sure of its spin.", "ωB97M-V": 5.48, "PBE0-D3(BJ)": 5.58, "r²SCAN-D4": 5.6, "B2GP-PLYP-D3(BJ)": 5.58, "CCSD(T)": 5.68}, {"member": "TiCp(OMe)", "ωB97M-V": 6.06, "PBE0-D3(BJ)": 6.05, "r²SCAN-D4": 6.07, "B2GP-PLYP-D3(BJ)": 6.0, "CCSD(T)": 6.09}, {"member": "TiCp(OMe)2", "ωB97M-V": 6.7, "PBE0-D3(BJ)": 6.54, "r²SCAN-D4": 6.32, "B2GP-PLYP-D3(BJ)": 6.26}, {"member": "TiCp(OMe)3", "ωB97M-V": 8.69, "PBE0-D3(BJ)": 8.37, "r²SCAN-D4": 8.13, "B2GP-PLYP-D3(BJ)": 8.55}], "agreement": {"margin": 0.05, "all methods": {"on_each_member's_sign": {"agree": 4, "disagree": 0}, "on_each_pair's_order": {"agree": 6, "disagree": 0}}, "PBE0-D3(BJ) against ωB97M-V": {"on_each_member's_sign": {"agree": 4, "disagree": 0}, "on_each_pair's_order": {"agree": 6, "disagree": 0}, "mean_difference": -0.0975, "mean_absolute_difference_as_percent_of_the_mean_size": 2.2, "mean_absolute_difference_in_changes_between_members_as_percent_of_their_mean_size": 13.7}, "r²SCAN-D4 against ωB97M-V": {"on_each_member's_sign": {"agree": 4, "disagree": 0}, "on_each_pair's_order": {"agree": 6, "disagree": 0}, "mean_difference": -0.202, "mean_absolute_difference_as_percent_of_the_mean_size": 4.0, "mean_absolute_difference_in_changes_between_members_as_percent_of_their_mean_size": 23.7}, "B2GP-PLYP-D3(BJ) against ωB97M-V": {"on_each_member's_sign": {"agree": 4, "disagree": 0}, "on_each_pair's_order": {"agree": 6, "disagree": 0}, "mean_difference": -0.135, "mean_absolute_difference_as_percent_of_the_mean_size": 2.7, "mean_absolute_difference_in_changes_between_members_as_percent_of_their_mean_size": 16.6}, "CCSD(T) against ωB97M-V": {"on_each_member's_sign": {"agree": 2, "disagree": 0}, "on_each_pair's_order": {"agree": 1, "disagree": 0}, "mean_difference": 0.115, "mean_absolute_difference_as_percent_of_the_mean_size": 2.0, "mean_absolute_difference_in_changes_between_members_as_percent_of_their_mean_size": 29.3}}}, {"quantity": "the adiabatic ionisation energy, in eV", "methods_and_checks": ["Single points in PySCF, in a triple-zeta basis with diffuse functions (quadruple zeta for CCSD(T)), on ωB97X-D3(BJ) structures, with a shared spin–orbit shift and, unless the value is vertical, zero-point energy. A member may never have been made. Each ion has the lowest form that any start reached. Other isomers weren't searched for, and may lie lower. The check that follows covers only the members that are marked as within it. On 23 measured adiabatic ionisation energies of transition metals' compounds (small oxides, carbonyls, Cp compounds and three monofluorides), ωB97M-V is off by a mean of 0.22 eV (2.9%), which passes the limit of 5% that was set beforehand, as do its trends."], "members": [{"member": "TiCp", "note": "The doublet of TiCp lies too close to its quartet to be sure of its spin.", "ωB97M-V": 5.41, "PBE0-D3(BJ)": 5.5, "r²SCAN-D4": 5.53, "B2GP-PLYP-D3(BJ)": 5.52, "CCSD(T)": 5.58}, {"member": "TiCp(OMe)", "ωB97M-V": 5.95, "PBE0-D3(BJ)": 5.94, "r²SCAN-D4": 5.97, "B2GP-PLYP-D3(BJ)": 5.9, "CCSD(T)": 5.96}, {"member": "TiCp(OMe)2", "ωB97M-V": 6.51, "PBE0-D3(BJ)": 6.37, "r²SCAN-D4": 6.21, "B2GP-PLYP-D3(BJ)": 6.13}, {"member": "TiCp(OMe)3", "ωB97M-V": 7.95, "PBE0-D3(BJ)": 7.84, "r²SCAN-D4": 7.72, "B2GP-PLYP-D3(BJ)": 7.88}], "agreement": {"margin": 0.05, "all methods": {"on_each_member's_sign": {"agree": 4, "disagree": 0}, "on_each_pair's_order": {"agree": 6, "disagree": 0}}, "PBE0-D3(BJ) against ωB97M-V": {"on_each_member's_sign": {"agree": 4, "disagree": 0}, "on_each_pair's_order": {"agree": 6, "disagree": 0}, "mean_difference": -0.0425, "mean_absolute_difference_as_percent_of_the_mean_size": 1.4, "mean_absolute_difference_in_changes_between_members_as_percent_of_their_mean_size": 9.7}, "r²SCAN-D4 against ωB97M-V": {"on_each_member's_sign": {"agree": 4, "disagree": 0}, "on_each_pair's_order": {"agree": 6, "disagree": 0}, "mean_difference": -0.0975, "mean_absolute_difference_as_percent_of_the_mean_size": 2.6, "mean_absolute_difference_in_changes_between_members_as_percent_of_their_mean_size": 18.5}, "B2GP-PLYP-D3(BJ) against ωB97M-V": {"on_each_member's_sign": {"agree": 4, "disagree": 0}, "on_each_pair's_order": {"agree": 6, "disagree": 0}, "mean_difference": -0.0975, "mean_absolute_difference_as_percent_of_the_mean_size": 2.4, "mean_absolute_difference_in_changes_between_members_as_percent_of_their_mean_size": 18.2}, "CCSD(T) against ωB97M-V": {"on_each_member's_sign": {"agree": 2, "disagree": 0}, "on_each_pair's_order": {"agree": 1, "disagree": 0}, "mean_difference": 0.09, "mean_absolute_difference_as_percent_of_the_mean_size": 1.6, "mean_absolute_difference_in_changes_between_members_as_percent_of_their_mean_size": 29.6}}}, {"quantity": "the adiabatic electron affinity, in eV", "methods_and_checks": ["Single points in PySCF, in a triple-zeta basis with diffuse functions (quadruple zeta for CCSD(T)), on ωB97X-D3(BJ) structures, with a shared spin–orbit shift and, unless the value is vertical, zero-point energy. A member may never have been made. Each ion has the lowest form that any start reached. Other isomers weren't searched for, and may lie lower. The check that follows covers only the members that are marked as within it. On 36 measured adiabatic electron affinities of transition metals' compounds (mostly oxides and carbonyls, with only two halides), ωB97M-V is off by a mean of 0.20 eV (9.8%), which passes the limit of 12% that was set beforehand, as do its trends."], "members": [{"member": "TiCp", "note": "The methods disagree on the spin of TiCp⁻: the quintet is lower in PBE0-D3(BJ) and r²SCAN-D4, by up to 0.15 eV. The relaxed TiCp⁻ is taken as the triplet in every method. The doublet of TiCp lies too close to its quartet to be sure of its spin. Its own record has more doubts.", "ωB97M-V": 0.54, "PBE0-D3(BJ)": 0.33, "r²SCAN-D4": 0.38, "B2GP-PLYP-D3(BJ)": 0.44, "CCSD(T)": 0.59}, {"member": "TiCp(OMe)", "note": "The lowest form found of TiCp(OMe)⁻ doesn't hold its electron in ωB97M-V."}, {"member": "TiCp(OMe)2", "note": "In ωB97M-V the anion lies above the neutral and a free electron, so it's at best metastable. The methods disagree on the spin of TiCp(OMe)2⁻: the triplet is lower in PBE0-D3(BJ) and r²SCAN-D4, by up to 0.11 eV. The relaxed TiCp(OMe)2⁻ is taken as the singlet in every method. TiCp(OMe)2⁻ holds its electron so weakly that more diffuse functions might bind it markedly more.", "ωB97M-V": -0.03, "PBE0-D3(BJ)": -0.17, "r²SCAN-D4": -0.1, "B2GP-PLYP-D3(BJ)": -0.16}, {"member": "TiCp(OMe)3", "ωB97M-V": 0.7, "PBE0-D3(BJ)": 0.49, "r²SCAN-D4": 0.27, "B2GP-PLYP-D3(BJ)": 0.29}], "agreement": {"margin": 0.05, "all methods": {"on_each_member's_sign": {"agree": 2, "disagree": 0, "too_close_to_tell": 1}, "on_each_pair's_order": {"agree": 2, "disagree": 1}}, "PBE0-D3(BJ) against ωB97M-V": {"on_each_member's_sign": {"agree": 2, "disagree": 0, "too_close_to_tell": 1}, "on_each_pair's_order": {"agree": 3, "disagree": 0}, "mean_difference": -0.187, "mean_absolute_difference_as_percent_of_the_mean_size": 44.1, "mean_absolute_difference_in_changes_between_members_as_percent_of_their_mean_size": 9.6}, "r²SCAN-D4 against ωB97M-V": {"on_each_member's_sign": {"agree": 2, "disagree": 0, "too_close_to_tell": 1}, "on_each_pair's_order": {"agree": 2, "disagree": 1}, "mean_difference": -0.22, "mean_absolute_difference_as_percent_of_the_mean_size": 52.0, "mean_absolute_difference_in_changes_between_members_as_percent_of_their_mean_size": 49.3}, "B2GP-PLYP-D3(BJ) against ωB97M-V": {"on_each_member's_sign": {"agree": 2, "disagree": 0, "too_close_to_tell": 1}, "on_each_pair's_order": {"agree": 2, "disagree": 1}, "mean_difference": -0.213, "mean_absolute_difference_as_percent_of_the_mean_size": 50.4, "mean_absolute_difference_in_changes_between_members_as_percent_of_their_mean_size": 42.5}}}, {"quantity": "the peak of the total cross section for ionisation by electrons, in Å²", "methods_and_checks": ["The binary-encounter-Bethe (BEB) model, on PySCF's Hartree–Fock orbitals with its threshold moved to DFT's ionisation energy, or on G₀W₀'s levels from ωB97X-D3(BJ). Both have core potentials beyond Ne. On 1 measured peak cross section of a transition metal's compound, BEB on Hartree–Fock's levels is off by 0.30 Å² (2.0%), but that is too few to judge."], "members": [{"member": "TiCp", "note": "The doublet of TiCp lies too close to its quartet to be sure of its spin.", "BEB on Hartree–Fock's levels": 15.2, "BEB on G₀W₀'s levels": 16.9}, {"member": "TiCp(OMe)", "BEB on Hartree–Fock's levels": 19.0, "BEB on G₀W₀'s levels": 21.7}, {"member": "TiCp(OMe)2", "BEB on Hartree–Fock's levels": 22.5, "BEB on G₀W₀'s levels": 26.0}, {"member": "TiCp(OMe)3", "BEB on Hartree–Fock's levels": 26.0, "BEB on G₀W₀'s levels": 30.7}], "agreement": {"BEB on G₀W₀'s levels against BEB on Hartree–Fock's levels": {"on_each_member's_sign": {"agree": 4, "disagree": 0}, "on_each_pair's_order": {"agree": 6, "disagree": 0}, "mean_difference": 3.15, "mean_absolute_difference_as_percent_of_the_mean_size": 15.2, "mean_absolute_difference_in_changes_between_members_as_percent_of_their_mean_size": 27.3}}}, {"quantity": "the mean static electronic polarisability, in Å³", "methods_and_checks": ["ωB97M-V without its VV10 term, in PySCF, with all electrons in x2c-TZVPPall and diffuse functions. The polarisability is the electronic part alone, from the dipole in small static fields. The check that follows covers only the members that are marked as within it. On 16 measured polarisabilities (of hydrides, halides, three metallocenes and OsO4), ωB97M-V is off by a mean of 0.31 Å³ (3.6%), which passes the limit of 6% that was set beforehand, as do its trends."], "members": [{"member": "TiCp", "note": "It has no value, since the dipole didn't change linearly with the field. The doublet of TiCp lies too close to its quartet to be sure of its spin."}, {"member": "TiCp(OMe)", "ωB97M-V": 16.1}, {"member": "TiCp(OMe)2", "ωB97M-V": 18.0}, {"member": "TiCp(OMe)3", "ωB97M-V": 21.0}]}]}